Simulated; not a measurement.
{"formula": "RhPt3", "space_group": "Cmmm", "property": "electric field gradients and quadrupole couplings", "method": {"name": "r²SCAN", "program": "dft", "known_error": "These runs use the DFT code's usual PAW data, as the ground state did."}, "notes": ["The gradients are for atoms at rest. Vzz is the tensor's principal value of largest size. A site's number counts its element's sites in the structure's order.", "Spin–orbit coupling is left out, which can move the gradients at and beside Pt. In our tests it moved some heavy elements' by next to nothing, and Bi's in Bi₂Se₃ by over half.", "The gradients are those of the magnetic state, whose order, uneven filling of the orbitals or slight distortion can give a site a gradient or an asymmetry that the structure's symmetry forbids. Where it makes a site's atoms differ, the largest is given.", "The remaining notes are on the crystal's structure and ground state.", "The magnetic orders were compared without spin–orbit coupling, which is strong on Rh, and can change which is lowest."], "caution": "Some of these results are doubtful; see the notes after them.", "values": {"sites": {"Rh": {"Vzz_1e21_V_per_m2": 1.23, "asymmetry": 0.48}, "Pt1": {"Vzz_1e21_V_per_m2": 1.83, "asymmetry": 0.9, "Vzz_axis": "along a (towards a neighbouring Rh)"}, "Pt2": {"Vzz_1e21_V_per_m2": 2.49, "asymmetry": 0.72, "Vzz_axis": "at 31° to its shortest bond (to Rh)"}}}, "structure": {"cell": {"a": 5.533, "b": 7.835, "c": 2.764}, "sites": [["Rh", "2a", 0, 0, 0], ["Pt", "2b", 0.5, 0, 0], ["Pt", "4f", 0.25, 0.25, 0.5]], "relaxed_in": "r²SCAN", "starting_structure": "a calculated one from the Alexandria database"}, "ground_state": {"method": "r²SCAN", "program": "dft", "energy_above_hull_meV_per_atom": 18, "magnetic_order": "ferromagnetic"}, "notes_on_the_results": {"notes": ["By Löwdin's projections in the DFT code, Pt1's d orbitals hold 8.91 electrons, and dxy + dx²−y² − (dxz + dyz)/2 − dz² is +0.01, with z along the axis of Vzz; Pt2's d orbitals hold 8.90 electrons, and dxy + dx²−y² − (dxz + dyz)/2 − dz² is +0.01, with z along the axis of Vzz. These counts move charge from anions to cations, so they compare only between sites with like neighbours, and to about 0.03 electron. A positive imbalance makes Vzz more positive, but uneven p orbitals, which aren't counted, often outweigh it.", "The gradient at Pt1 and Pt2 is what is left of large parts that cancel.", "At Rh, a coarser mesh of k-points may change the gradient by up to a quarter, or by 0.04 × 10²¹ V/m² where it is small.", "We haven't compared a gradient at Pt1 and Pt2 with measurement, so the known error doesn't cover it.", "Where the asymmetry is near 1, Vzz's sign and axis say little.", "The remaining notes are on the crystal's structure and ground state.", "The crystal lies 18 meV per atom above another structure of this formula, one from the Materials Project in space group I4/mmm.", "DFT often gives a metal weak moments that the real one lacks, so this one's may not be real.", "Spin–orbit coupling takes the ground state's largest spin moment from 0.79 to 0.42 μB."]}, "run_times": {"this_property": ["r²SCAN single point with electric field gradients (4 atoms, 16,000 k-points, spin-polarised): 3.5 min on 16 vCPUs (Intel Xeon).", "r²SCAN single point with electric field gradients on a coarser k-mesh as a check (4 atoms, 6,750 k-points, spin-polarised): 49 s on 16 vCPUs (Intel Xeon).", "r²SCAN single point (4 atoms, 3,456 k-points, spin-polarised): 89 s on 16 vCPUs (Intel Xeon).", "Together these used 93 vCPU-minutes."]}}